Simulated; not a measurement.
{"formula": "FeRh4Zn2Si", "space_group": "P4/mmm", "property": "orbital make-up of the electronic states", "method": {"name": "r²SCAN, with Löwdin's projections of the states", "program": "our DFT code", "known_error": "In our tests on 61 crystals, our DFT code and VASP agreed within 0.05 eV on a centre and 1 point on a share nine times in ten, but another choice of orbitals often changes a share by 10 to 60% of itself, and typically moves a centre by 0.1 eV, or by 0.3 for an early metal's d and 0.7 for a metal's p."}, "notes": ["Our DFT code projects the states on free atoms' orbitals, made orthogonal by Löwdin's method, and our own script averages over energy, so counts and shares are approximate.", "A shell's centre is the mean energy of the middle 80% of its filled states, over all its element's atoms, and its marks are the means around their 10% and 90% points. Its count includes its share of the bonds, so a formally empty shell has one too.", "In our tests against measurement (in arXiv:1505.05245 and arXiv:2007.11150), r²SCAN put the d states of Zn and Cd 1.6 to 3.2 eV too high.", "Energies are from the Fermi level, and states are counted down to −12 eV, or −17 for Zn 3d and Si 3p. A shell may have gaps between its marks, so its centre is a mean and needn't be a level. Weight in a distant band can pull a mark far out, and the centre too.", "Densities of states are of both spins, and are converged to about 5%, except beside narrow peaks and in dips. Those at the Fermi level are averaged over about 0.1 eV, so beside a steep edge they take in its tail.", "The rest of the states lies in shells that aren't named, such as most elements' outer s, or in no orbital, as between the atoms. Most metals' empty p shells aren't projected on, so their neighbours' counts and shares take in part of that weight.", "The remaining notes are on the crystal's structure and ground state.", "r²SCAN puts the magnetic metals Cr, Fe and Co too low in energy beside many of their compounds, so one that has been made can seem unstable, most of all where that element is among its competing phases.", "r²SCAN can give a metal moments that are too large, or that the real one lacks, and can choose the wrong order."], "structure": {"cell": {"a": 4.179, "c": 5.96}, "sites": [["Fe", "1a", 0, 0, 0], ["Rh", "4i", 0, 0.5, 0.2592], ["Zn", "1b", 0, 0, 0.5], ["Zn", "1c", 0.5, 0.5, 0], ["Si", "1d", 0.5, 0.5, 0.5]], "relaxed_in": "r²SCAN", "starting_structure": "a calculated one from the Open Quantum Materials Database"}, "values": {"filled_shells": {"Fe 3d": {"electrons_per_atom": 6.4, "centre_eV": -3.92, "lower_mark_eV": -5.5, "upper_mark_eV": -1.4}, "Rh 4d": {"electrons_per_atom": 8.6, "centre_eV": -2.91, "lower_mark_eV": -5.7, "upper_mark_eV": -1.1}, "Zn 3d": {"electrons_per_atom": 10.0, "centre_eV": -7.38, "lower_mark_eV": -7.7, "upper_mark_eV": -6.2}, "Si 3p": {"electrons_per_atom": 2.9, "centre_eV": -4.89, "lower_mark_eV": -7.6, "upper_mark_eV": -1.8}}, "states_at_the_fermi_level_per_eV_per_atom": 0.16, "mean_states_per_eV_per_atom_in_ranges_from_the_fermi_level": {"−1.5 to 0 eV": 0.67, "−0.3 to 0 eV": 0.22, "0 to 0.3 eV": 0.14, "0 to 1.5 eV": 0.59}, "shares_at_the_fermi_level_percent": {"Rh 4d": 52, "Fe 3d": 18, "Si 3p": 7, "Zn 3d": 1, "the rest": 21}, "states_at_the_fermi_level_per_eV_per_atom_of_its_element": {"Fe 3d": 0.23, "Rh 4d": 0.17, "Zn 3d": 0.007, "Si 3p": 0.091}}, "ground_state": {"method": "r²SCAN", "program": "our DFT code", "energy_above_hull_meV_per_atom": 2, "magnetic_order": "ferromagnetic"}, "notes_on_the_results": {"notes": ["Within 1.5 eV of the Fermi level the density of states, per eV and atom and averaged over about 0.1 eV, is highest (1.27) at −1.45 eV. Within 1.5 eV of the Fermi level it is lowest (0.14) at +0.15 eV."]}, "run_times": {"this_property": ["Our DFT code, r²SCAN single point with density of states (8 atoms, 486 k-points, 2,816-point k-mesh for the density of states, spin-polarised): 27 s on 16 vCPUs (AMD EPYC)."]}}